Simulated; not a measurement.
{"formula": "ZrNi2Pt", "space_group": "I-4m2", "property": "orbital make-up of the electronic states", "method": {"name": "r²SCAN, with Löwdin's projections of the states", "program": "our DFT code", "known_error": "In our tests on 61 crystals, our DFT code and VASP agreed within 0.05 eV on a centre and 1 point on a share nine times in ten, but another choice of orbitals often changes a share by 10 to 60% of itself, and typically moves a centre by 0.1 eV, or by 0.3 for an early metal's d and 0.7 for a metal's p."}, "notes": ["Our DFT code projects the states on free atoms' orbitals, made orthogonal by Löwdin's method, and our own script averages over energy, so counts and shares are approximate.", "A shell's centre is the mean energy of the middle 80% of its filled states, over all its element's atoms, and its marks are the means around their 10% and 90% points. Its count includes its share of the bonds, so a formally empty shell has one too.", "Energies are from the Fermi level, and states are counted down to −12 eV, or −17 for Zr 4d. A shell may have gaps between its marks, so its centre is a mean and needn't be a level. Weight in a distant band can pull a mark far out, and the centre too.", "Densities of states are of both spins, and are converged to about 5%, except beside narrow peaks and in dips. Those at the Fermi level are averaged over about 0.1 eV, so beside a steep edge they take in its tail.", "The rest of the states lies in shells that aren't named, such as most elements' outer s, or in no orbital, as between the atoms. Most metals' empty p shells aren't projected on, so their neighbours' counts and shares take in part of that weight.", "These states are calculated without spin–orbit coupling, which would split Pt 5d."], "structure": {"cell": {"a": 3.786, "c": 7.912}, "sites": [["Zr", "2a", 0, 0, 0], ["Ni", "2b", 0, 0, 0.5], ["Ni", "2c", 0, 0.5, 0.25], ["Pt", "2d", 0, 0.5, 0.75]], "relaxed_in": "r²SCAN", "starting_structure": "a calculated one from the Alexandria database"}, "values": {"filled_shells": {"Zr 4d": {"electrons_per_atom": 3.2, "centre_eV": -2.96, "lower_mark_eV": -5.3, "upper_mark_eV": -0.7}, "Ni 3d": {"electrons_per_atom": 8.9, "centre_eV": -1.55, "lower_mark_eV": -3.3, "upper_mark_eV": -0.5}, "Pt 5d": {"electrons_per_atom": 8.9, "centre_eV": -3.76, "lower_mark_eV": -5.1, "upper_mark_eV": -1.3}}, "states_at_the_fermi_level_per_eV_per_atom": 0.49, "mean_states_per_eV_per_atom_in_ranges_from_the_fermi_level": {"−1.5 to 0 eV": 1.83, "−0.3 to 0 eV": 0.75, "0 to 0.3 eV": 0.44, "0 to 1.5 eV": 0.44}, "shares_at_the_fermi_level_percent": {"Ni 3d": 54, "Zr 4d": 16, "Pt 5d": 13, "the rest": 17}, "states_at_the_fermi_level_per_eV_per_atom_of_its_element": {"Zr 4d": 0.31, "Ni 3d": 0.54, "Pt 5d": 0.26}}, "ground_state": {"method": "r²SCAN", "program": "our DFT code", "energy_above_hull_meV_per_atom": 77, "magnetic_order": "none"}, "notes_on_the_results": {"notes": ["Within 1.5 eV of the Fermi level the density of states, per eV and atom and averaged over about 0.1 eV, is highest (2.72) at −1.25 eV. It stays above half of that from −2.43 to −0.28 eV, which reaches beyond those 1.5 eV. Within 1.5 eV of the Fermi level it is lowest (0.26) at +1.15 eV.", "The remaining notes are on the crystal's structure and ground state.", "The crystal lies 77 meV per atom above another structure of this formula, one built by analogy with a form of ZrPd₂Pt, in space group Cmcm."]}, "run_times": {"this_property": ["Our DFT code, r²SCAN single point with density of states (4 atoms, 10×10×10 k-mesh, 19×19×19 k-mesh for the density of states): 57 s on 4 vCPUs (Intel Xeon)."]}}